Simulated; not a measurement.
{"material": "amorphous SiO₂/largely crystalline HfO₂ with an oxide layer of 75% Nd and 25% Sm", "family": "dipole layers between amorphous silica and largely crystalline hafnia", "design": {"dopant": "Sm", "codopant": "Nd", "share": 75}, "added_cations_1e14_per_cm2": {"Nd": 5.44, "Sm": 1.81}, "method": "Learned potentials made this structure. NEP89 quenched the two films, and PET-MAD relaxed them, and then, with every mass set to 25 u, melted the middle of the stack at 5000 K, held it at 3200 K for 4.5 ps, cooled it to 1400 K in 9 ps and then to 100 K, and relaxed it. r²SCAN in our DFT code at 500 eV (PAW, Γ point, dipole correction) then relaxed it for up to 12 steps, towards 0.12 eV/Å. Atoms tagged 0 stayed where the potentials put them, and those tagged 2 moved as one body. The undoped stacks' and crystalline oxides' values were calculated beforehand in our DFT code, with the same PAW files. A threshold shift is the vacuum step of a blank, which is the same stack with a layer of HfO₂, less this stack's. The learned potential is poor for open 4f shells, so it melted La in place of Nd, and only the DFT relaxation tells the two apart. There Nd is trivalent, with its 4f electrons held in the core, so their levels are left out of the gap. The learned potential is poor for open 4f shells, so it melted Y in place of Sm, and only the DFT relaxation tells the two apart. There Sm is trivalent, with its 4f electrons held in the core, so their levels are left out of the gap.", "check_against_measurements": "This method missed its check: for six elements, differences between mean shifts were 0.32 V off, where 0.25 was allowed and predicting no change gives 0.44. That supports a large change's direction, and not its size. The other quantities are unchecked. No measured shift was compared for Nd. No measured shift was compared for Sm.", "limits": "There is no silicon channel, gate metal or fixed charge, and the layer was put at the interface by hand. The potentials have no explicit long-range electrostatics. PET-MAD's energies favour large dipoles more than r²SCAN's do, so it probably exaggerates differences between layers. The slab's free faces can set its gap. The melt's height is fixed by an assumed volume for each oxide, which the added thickness mostly repeats.", "note": "This is one small glass. Its step scatters from glass to glass by 0.6 to 1.2 V, depending on the layer, so only the mean of many is a prediction. A state's shares are as our DFT code divides it among the atoms, and another division would give other shares.", "caution": "Some of these results are doubtful; see the notes after them.", "zero_of_the_shifts": "The blank only adds HfO₂ to HfO₂, which should shift nothing, yet its vacuum step lies 0.26 ± 0.05 V from that of the stack with no layer, for an unknown cause. So the zero of these shifts is unsure by about that much, and those from the blank were mostly more negative than the measured ones.", "threshold_shift_of_all_cells_V": {"mean": -0.48, "standard_error": 0.07, "cells": 128, "mean_from_the_stack_with_no_layer": -0.215}, "r2SCAN": {"vacuum_step_hafnia_less_silica_eV": -1.608, "slab_gap_eV": 4.03, "highest_filled_state_shares": {"O": 0.96, "Si": 0.0, "Hf": 0.03, "Nd": 0.01, "Sm": 0.01}, "lowest_empty_state_shares": {"O": 0.41, "Si": 0.0, "Hf": 0.54, "Nd": 0.04, "Sm": 0.01}, "threshold_shift_V": 0.193, "largest_force_left_eV_per_angstrom": 0.524, "dopants": {"Nd": {"effective_coordination_number": 5.66, "oxygen_bond_angstrom": 2.41, "share_of_its_oxygens_on_Si": 0.29, "share_of_its_oxygens_on_Hf": 0.75}, "Sm": {"effective_coordination_number": 4.78, "oxygen_bond_angstrom": 2.3, "share_of_its_oxygens_on_Si": 0.5, "share_of_its_oxygens_on_Hf": 0.7}}, "Si_O_Si_bridges": 43, "oxygens_on_one_Si": 10, "O_O_bonds": 0}, "structure_from_the_learned_potentials": {"cell_angstrom": [10.5, 10.5, 29.0], "elements": "O O O O O Si Si O Si Si Si O Si Si O O O Si O Si Si O O Si Si Si O O O O O Si O O O O O O O O Si O O O Si O O O O O O O O Si O O O Si Si O Si Si Si O Si O Si O O O O O Hf O O O Hf O Hf O O O O O O O Hf O O O Hf Hf O O O O Hf O O O O O O Hf Hf O Hf O Hf O O Hf O O Hf Hf O O Hf O Hf O Hf O Hf O Hf O O Hf O Hf O O Hf O O O O O O O Hf Hf O Nd O Nd Nd O Nd O Nd Sm O O Nd Sm O O O O O O", "tags": "10101100000011110010110100110001001100111010000101011100101101001011011021122222121211221221222121211111111222211122211221121112221212122121121111111111111111111111", "positions_angstrom": [[9.785, 7.647, 10.674], [6.463, 9.793, 5.043], [8.271, 6.079, 12.041], [7.145, 3.904, 5.424], [5.988, 4.712, 12.195], [9.277, 0.889, 8.795], [5.062, 9.721, 5.881], [4.737, 3.018, 5.967], [2.286, 0.317, 5.961], [1.471, 7.931, 7.23], [6.609, 5.971, 8.316], [3.157, 4.156, 7.697], [1.94, 4.935, 11.86], [9.602, 6.083, 11.074], [1.575, 8.217, 8.849], [3.054, 5.825, 12.573], [5.326, 6.929, 7.942], [5.747, 4.28, 6.159], [8.971, 8.871, 14.544], [3.699, 2.698, 7.157], [10.154, 9.231, 10.939], [4.382, 1.779, 11.01], [3.79, 0.089, 5.325], [4.865, 9.903, 13.698], [8.681, 3.822, 5.992], [6.807, 9.943, 8.311], [9.817, 10.114, 9.627], [2.01, 3.561, 17.572], [4.597, 8.189, 5.772], [6.177, 4.528, 7.71], [0.676, 4.201, 8.336], [3.585, 1.536, 9.656], [8.748, 3.639, 7.612], [8.982, 10.395, 5.104], [0.373, 5.614, 12.026], [6.834, 5.816, 9.875], [1.889, 9.407, 6.673], [8.011, 6.479, 7.596], [9.658, 2.291, 9.551], [7.646, 0.77, 8.739], [2.134, 4.009, 8.979], [4.516, 2.015, 8.376], [4.899, 0.963, 14.092], [9.978, 0.842, 7.32], [9.97, 1.032, 5.704], [5.452, 10.163, 7.42], [8.366, 7.775, 5.281], [2.272, 2.515, 9.58], [2.732, 6.909, 6.978], [5.221, 9.776, 12.098], [0.962, 0.732, 5.097], [1.284, 9.293, 11.147], [2.952, 0.043, 9.444], [9.157, 10.284, 13.757], [9.45, 2.54, 5.345], [2.49, 1.681, 6.834], [5.919, 7.364, 11.652], [7.912, 9.303, 5.622], [5.314, 8.681, 10.913], [6.3, 9.171, 9.678], [9.066, 6.73, 6.336], [6.683, 5.938, 11.486], [4.341, 6.862, 6.632], [4.889, 5.607, 5.727], [2.412, 9.099, 9.95], [9.337, 5.275, 5.654], [9.724, 3.774, 8.881], [5.713, 8.8, 14.532], [0.046, 7.358, 6.666], [2.267, 5.002, 10.25], [9.388, 4.962, 9.939], [7.828, 9.237, 7.256], [9.607, 9.416, 22.417], [2.286, 6.053, 18.825], [1.66, 8.907, 19.534], [0.22, 0.667, 22.137], [6.938, 7.666, 23.508], [5.787, 2.416, 23.947], [4.348, 2.414, 22.427], [2.979, 9.408, 23.889], [8.586, 9.805, 17.931], [0.535, 5.917, 23.953], [8.98, 4.065, 14.643], [5.788, 5.92, 23.947], [10.345, 6.626, 16.646], [9.516, 7.313, 19.001], [6.939, 4.167, 23.513], [2.978, 5.911, 23.901], [9.382, 9.369, 20.382], [0.22, 4.165, 22.14], [9.604, 2.417, 22.42], [3.266, 7.575, 19.758], [2.942, 0.665, 21.942], [5.467, 4.164, 22.131], [2.978, 2.407, 23.906], [3.968, 9.542, 20.38], [9.606, 5.917, 22.416], [2.004, 3.475, 12.562], [0.535, 2.414, 23.957], [4.736, 8.068, 18.438], [9.171, 2.369, 19.983], [10.278, 4.638, 18.361], [7.496, 7.063, 16.597], [7.931, 2.894, 15.728], [8.771, 5.843, 17.726], [6.78, 9.483, 19.985], [0.013, 9.075, 18.318], [5.469, 7.663, 22.122], [4.35, 5.913, 22.426], [2.945, 7.652, 21.941], [8.226, 2.42, 23.885], [7.86, 7.866, 19.948], [3.318, 6.255, 16.202], [4.244, 5.822, 20.357], [1.687, 7.662, 23.526], [1.685, 4.162, 23.533], [8.195, 4.166, 21.928], [5.683, 10.464, 16.899], [3.162, 4.028, 19.567], [8.195, 0.671, 21.928], [6.936, 0.667, 23.51], [0.348, 0.547, 18.915], [2.246, 0.454, 19.897], [8.226, 9.417, 23.878], [1.568, 9.918, 14.915], [1.743, 2.489, 19.895], [8.363, 0.517, 19.633], [2.942, 4.154, 21.949], [0.536, 9.414, 23.954], [4.352, 9.413, 22.419], [6.613, 1.344, 19.078], [1.687, 0.662, 23.528], [4.691, 4.063, 18.217], [0.223, 7.667, 22.132], [0.18, 2.685, 18.45], [5.787, 9.416, 23.94], [8.227, 5.92, 23.88], [1.054, 9.342, 16.696], [8.197, 7.664, 21.925], [1.198, 5.027, 15.016], [7.619, 4.16, 17.363], [5.465, 0.666, 22.125], [1.541, 5.47, 16.972], [5.251, 10.154, 18.794], [9.256, 9.858, 12.155], [0.675, 2.849, 14.523], [2.295, 1.3, 15.318], [6.598, 3.599, 19.714], [9.856, 6.556, 14.373], [5.979, 3.142, 15.321], [5.388, 6.054, 17.246], [3.776, 8.342, 10.441], [4.635, 3.006, 12.804], [7.303, 9.267, 15.948], [9.726, 2.26, 16.727], [1.171, 7.961, 14.241], [4.312, 1.878, 16.366], [3.116, 7.123, 14.192], [7.224, 6.079, 19.268], [4.435, 2.677, 20.379], [0.141, 0.445, 13.971], [3.318, 9.367, 13.989], [8.121, 0.819, 14.504], [3.52, 0.715, 18.438]]}, "structure_after_r2SCAN": {"cell_angstrom": [10.5, 10.5, 29.0], "elements": "O O O O O Si Si O Si Si Si O Si Si O O O Si O Si Si O O Si Si Si O O O O O Si O O O O O O O O Si O O O Si O O O O O O O O Si O O O Si Si O Si Si Si O Si O Si O O O O O Hf O O O Hf O Hf O O O O O O O Hf O O O Hf Hf O O O O Hf O O O O O O Hf Hf O Hf O Hf O O Hf O O Hf Hf O O Hf O Hf O Hf O Hf O Hf O O Hf O Hf O O Hf O O O O O O O Hf Hf O Nd O Nd Nd O Nd O Nd Sm O O Nd Sm O O O O O O", "tags": "10101100000011110010110100110001001100111010000101011100101101001011011021122222121211221221222121211111111222211122211221121112221212122121121111111111111111111111", "positions_angstrom": [[9.847, 7.601, 10.501], [6.463, 9.793, 5.043], [8.351, 6.174, 12.022], [7.145, 3.904, 5.424], [6.089, 4.799, 12.261], [9.275, 0.879, 8.781], [5.062, 9.721, 5.881], [4.737, 3.018, 5.967], [2.286, 0.317, 5.961], [1.471, 7.931, 7.23], [6.609, 5.971, 8.316], [3.157, 4.156, 7.697], [1.976, 4.917, 11.785], [9.659, 6.083, 11.026], [1.643, 8.233, 8.845], [3.225, 5.593, 12.513], [5.326, 6.929, 7.942], [5.747, 4.28, 6.159], [9.236, 8.82, 14.344], [3.699, 2.698, 7.157], [10.175, 9.181, 10.8], [4.388, 1.917, 11.01], [3.79, 0.089, 5.325], [4.976, 10.084, 13.461], [8.681, 3.822, 5.992], [6.807, 9.943, 8.311], [9.864, 10.068, 9.502], [2.435, 3.404, 17.181], [4.597, 8.189, 5.772], [6.177, 4.528, 7.71], [0.676, 4.201, 8.336], [3.6, 1.582, 9.678], [8.748, 3.639, 7.612], [8.982, 10.395, 5.104], [0.458, 5.674, 11.977], [6.844, 5.852, 9.882], [1.889, 9.407, 6.673], [8.011, 6.479, 7.596], [9.666, 2.267, 9.551], [7.642, 0.763, 8.762], [2.136, 4.013, 8.961], [4.516, 2.015, 8.376], [5.088, 1.118, 13.922], [9.978, 0.842, 7.32], [9.97, 1.032, 5.704], [5.452, 10.163, 7.42], [8.366, 7.775, 5.281], [2.261, 2.52, 9.557], [2.732, 6.909, 6.978], [5.441, 9.931, 11.899], [0.962, 0.732, 5.097], [1.283, 9.288, 11.118], [3.016, 0.061, 9.499], [9.251, 10.229, 13.54], [9.45, 2.54, 5.345], [2.49, 1.681, 6.834], [5.925, 7.396, 11.687], [7.912, 9.303, 5.622], [5.384, 8.703, 10.863], [6.358, 9.062, 9.605], [9.066, 6.73, 6.336], [6.758, 5.999, 11.494], [4.341, 6.862, 6.632], [4.889, 5.607, 5.727], [2.453, 9.118, 9.961], [9.337, 5.275, 5.654], [9.731, 3.748, 8.88], [5.669, 8.826, 14.268], [0.046, 7.358, 6.666], [2.282, 5.057, 10.181], [9.388, 4.909, 9.965], [7.828, 9.237, 7.256], [9.986, 9.26, 21.909], [2.65, 5.851, 18.496], [2.073, 8.65, 18.989], [0.599, 0.511, 21.629], [7.318, 7.51, 23.0], [6.166, 2.26, 23.439], [4.727, 2.258, 21.919], [3.358, 9.252, 23.381], [8.737, 9.156, 17.681], [0.914, 5.761, 23.445], [9.044, 3.735, 14.31], [6.167, 5.764, 23.439], [10.807, 6.783, 16.606], [9.824, 6.884, 18.906], [7.318, 4.011, 23.005], [3.357, 5.755, 23.393], [9.78, 9.15, 19.904], [0.6, 4.009, 21.632], [9.984, 2.261, 21.912], [3.808, 7.4, 19.191], [3.321, 0.509, 21.434], [5.847, 4.008, 21.623], [3.358, 2.251, 23.398], [4.325, 9.371, 19.877], [9.985, 5.761, 21.908], [1.961, 3.422, 12.377], [0.915, 2.258, 23.449], [5.317, 7.955, 17.916], [9.6, 2.242, 19.592], [10.667, 4.414, 17.797], [8.074, 6.583, 15.903], [8.039, 2.641, 15.445], [9.13, 5.637, 17.424], [7.127, 9.465, 19.719], [0.349, 8.604, 17.932], [5.848, 7.507, 21.614], [4.729, 5.757, 21.918], [3.324, 7.496, 21.433], [8.605, 2.264, 23.377], [8.084, 7.763, 19.415], [3.694, 6.002, 15.794], [4.698, 5.657, 19.864], [2.066, 7.506, 23.018], [2.065, 4.005, 23.025], [8.574, 4.01, 21.42], [6.011, 10.573, 16.556], [3.5, 3.859, 19.142], [8.574, 0.515, 21.42], [7.315, 0.511, 23.002], [0.549, 0.326, 18.495], [2.514, 0.221, 19.433], [8.606, 9.261, 23.37], [1.686, 9.931, 14.58], [2.086, 2.269, 19.446], [8.816, 0.353, 19.237], [3.322, 3.998, 21.441], [0.916, 9.258, 23.446], [4.731, 9.257, 21.911], [7.11, 1.259, 18.648], [2.067, 0.506, 23.02], [5.038, 3.822, 17.803], [0.602, 7.511, 21.624], [0.515, 2.45, 18.025], [6.167, 9.26, 23.432], [8.606, 5.764, 23.372], [1.264, 9.385, 16.362], [8.576, 7.508, 21.417], [1.149, 4.927, 14.843], [7.922, 3.92, 17.108], [5.845, 0.51, 21.617], [1.914, 5.337, 16.645], [5.66, 10.163, 18.446], [9.197, 9.783, 11.958], [0.722, 2.77, 14.248], [2.4, 1.332, 15.039], [6.928, 3.478, 19.301], [10.099, 6.591, 14.294], [6.063, 3.4, 15.195], [5.917, 5.409, 16.483], [3.805, 8.362, 10.516], [4.606, 3.194, 12.752], [7.417, 9.01, 15.674], [9.888, 2.041, 16.386], [1.491, 7.908, 14.015], [4.41, 1.849, 16.124], [3.584, 7.246, 13.87], [7.451, 5.962, 18.67], [4.828, 2.486, 19.895], [0.202, 0.456, 13.66], [3.413, 9.596, 13.586], [8.151, 0.655, 14.316], [3.824, 0.573, 18.033]]}, "notes_on_the_results": {"known_limit": "Where our DFT code holds a lanthanide's 4f shell in the core, it uses pslibrary's PAW files with an added f projector. That projector was set by agreement with VASP, so a repeat in VASP isn't wholly independent. "}, "run_times": ["melt and quench of 2 cells with the learned potential PET-MAD, 64 runs (164 atoms): 2,916 to 4,838 s each on 4 vCPUs (AMD EPYC, Intel Xeon).", "r²SCAN relaxation in our DFT code, 128 runs (164 atoms): 154 to 1,115 s each on 16 vCPUs (AMD EPYC, Intel Xeon).", "HSE06 single point in our DFT code, 4 runs (164 atoms): 474 to 1,267 s each on 16 vCPUs (AMD EPYC, Intel Xeon)."]}